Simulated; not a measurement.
{"formula": "HfZrMoNi", "space_group": "F-43m", "property": "relaxed structure and formation energy", "method": {"name": "r²SCAN", "program": "dft", "known_error": "On alloys and other crystals with few anions or none in our tests, it missed measured formation enthalpies by 0.05 eV per atom and volumes by 1.5% on average. Its competing phases and elements may have used any of our builds. Put on one zero, their energies agreed within 0.13 meV per atom in nine of ten, but about one magnetic run in fifty ended in another state."}, "notes": ["A learned potential took the relaxation's first steps, and DFT finished it. No distortion of lower symmetry was looked for, except any that an order of spins or orbitals brings, so the crystal may be unstable against one.", "The values with spin–orbit coupling rest on a further run, with no atom moved. All the others leave it out.", "The hull is built from a list of measured and predicted phases of these elements, in the same method. Most of those were relaxed by a learned potential and then loosely by DFT, which in a few left the potential's cell as it was.", "In our tests the cohesive energies of 22 transition metals missed by 0.4 eV per atom on average, and a compound carries its elements' errors in proportion.", "The states at the Fermi level are averaged over about 0.1 eV.", "Our list of phases has no other structure of this formula, so none was compared."], "structure": {"cell": {"a": 6.494}, "sites": [["Hf", "4a", 0, 0, 0], ["Zr", "4b", 0.5, 0.5, 0.5], ["Mo", "4c", 0.25, 0.25, 0.25], ["Ni", "4d", 0.75, 0.75, 0.75]], "relaxed_in": "r²SCAN", "before_relaxation": {"source": "a calculated one from the Alexandria database", "space_group": "F-43m", "cell": {"a": 6.532}, "sites": [["Hf", "4a", 0, 0, 0], ["Zr", "4b", 0.5, 0.5, 0.5], ["Mo", "4c", 0.25, 0.25, 0.25], ["Ni", "4d", 0.75, 0.75, 0.75]]}}, "values": {"formation_energy_eV_per_atom": -0.195, "energy_above_hull_meV_per_atom": 107, "cohesive_energy_eV_per_atom": 5.78, "band_gap_eV": 0.0, "states_at_fermi_level_per_eV_per_atom": 0.49, "unenhanced_sommerfeld_coefficient_mJ_per_K2_per_mol_of_atoms": 1.17, "density_g_per_cm3": 10.29, "volume_Å3_per_atom": 17.12, "magnetic_order": "none", "formation_energy_with_spin_orbit_eV_per_atom": -0.198, "band_gap_with_spin_orbit_eV": 0.0, "states_at_fermi_level_with_spin_orbit_per_eV_per_atom": 0.5, "dimensions_of_bonding": 3, "is_polar": false, "nearest_neighbours_Å": {"Hf–Mo": 2.81, "Zr–Ni": 2.81}, "neighbours": {"Hf": "4 Mo at 2.81 Å, 4 Ni at 2.81 Å and 6 Zr at 3.25 Å", "Zr": "4 Ni at 2.81 Å, 4 Mo at 2.81 Å and 6 Hf at 3.25 Å", "Mo": "4 Hf at 2.81 Å, 4 Zr at 2.81 Å and 6 Ni at 3.25 Å", "Ni": "4 Zr at 2.81 Å, 4 Hf at 2.81 Å and 6 Mo at 3.25 Å"}, "lowest_mixture_of_other_formulas": [{"formula": "HfNi", "space_group": "Cmcm", "share_of_atoms": 0.35, "formation_energy_eV_per_atom": -0.5, "structure_is_from": "the Materials Project"}, {"formula": "Hf3ZrMo8", "space_group": "R3m", "share_of_atoms": 0.3, "formation_energy_eV_per_atom": -0.158, "structure_is_by_analogy": true}, {"formula": "Zr4MoNi", "space_group": "F-43m", "share_of_atoms": 0.3, "formation_energy_eV_per_atom": -0.19, "structure_is_from": "the Materials Project"}, {"formula": "ZrNi", "space_group": "Cmcm", "share_of_atoms": 0.05, "formation_energy_eV_per_atom": -0.456, "structure_is_from": "the Materials Project"}], "energy_above_that_mixture_meV_per_atom": 107}, "notes_on_the_results": {"notes": ["The formation energy is relative to hcp Hf, ω-Zr (lower in r²SCAN than its usual form), bcc Mo and ferromagnetic fcc Ni.", "No lower state came from starting with parallel or opposed spins. The first, coarse run had moments, which died in the relaxation."]}, "run_times": {"relaxation_and_ground_state": ["The learned potential PET-OMat, first guess at the structure, which DFT may not use (4 atoms): 8 s on 4 vCPUs (Intel Xeon).", "r²SCAN single point, 7 runs: from 5 s (4 atoms, 8×8×8 k-mesh, light settings) to 29 s (8 atoms, 256 k-points, spin-polarised, light settings) on 4 vCPUs, summing to 97 s.", "r²SCAN relaxation, 3 runs (4 atoms, 4 steps): from 15 s (8×8×8 k-mesh, spin-polarised) to 19 s (15×15×15 k-mesh) on 4 vCPUs (AMD EPYC), summing to 50 s.", "r²SCAN single point with band energies (4 atoms, 9×9×9 k-mesh, bands at 108 k-points): 11 s on 4 vCPUs (AMD EPYC).", "r²SCAN single point with density of states (4 atoms, 2,000 k-points): 12 s on 4 vCPUs (AMD EPYC).", "r²SCAN+SOC single point with density of states (4 atoms, 2,000 k-points): 12 s on 16 vCPUs (AMD EPYC).", "Together these used 15 vCPU-minutes."]}}